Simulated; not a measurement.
{"formula": "Mg5Pd", "space_group": "Cmmm", "property": "relaxed structure and formation energy", "method": {"name": "r²SCAN", "program": "dft", "known_error": "On alloys and other crystals with few anions or none in our tests, it missed measured formation enthalpies by 0.05 eV per atom and volumes by 1.5% on average. Its competing phases and elements may have used any of our builds. Put on one zero, their energies agreed within 0.13 meV per atom in nine of ten, but about one magnetic run in fifty ended in another state."}, "notes": ["A learned potential took the relaxation's first steps, and DFT finished it. No distortion of lower symmetry was looked for, except any that an order of spins or orbitals brings, so the crystal may be unstable against one.", "The hull is built from a list of measured and predicted phases of these elements, in the same method. Most of those were relaxed by a learned potential and then loosely by DFT, which in a few left the potential's cell as it was.", "In our tests the cohesive energies of 22 transition metals missed by 0.4 eV per atom on average, and a compound carries its elements' errors in proportion.", "The states at the Fermi level are averaged over about 0.1 eV.", "A label such as Mg1 counts that element's sites, in the structure's order.", "The formation energy is relative to hcp Mg and fcc Pd (ferromagnetic in r²SCAN, unlike the real metal; the moments lower that metal by about 10 meV per Pd atom)."], "caution": "Some of these results are doubtful; see the notes after them.", "structure": {"cell": {"a": 4.636, "b": 10.832, "c": 4.638}, "sites": [["Mg", "2a", 0, 0, 0], ["Mg", "4i", 0, 0.3455, 0], ["Mg", "4j", 0, 0.1553, 0.5], ["Pd", "2c", 0.5, 0, 0.5]], "relaxed_in": "r²SCAN", "before_relaxation": {"source": "a calculated one from the Alexandria database", "space_group": "Cmmm", "cell": {"a": 4.326, "b": 12.702, "c": 4.343}, "sites": [["Mg", "2a", 0, 0, 0], ["Mg", "4i", 0, 0.3419, 0], ["Mg", "4j", 0, 0.1557, 0.5], ["Pd", "2c", 0.5, 0, 0.5]]}}, "values": {"formation_energy_eV_per_atom": -0.232, "energy_above_hull_meV_per_atom": 56, "cohesive_energy_eV_per_atom": 2.34, "band_gap_eV": 0.0, "states_at_fermi_level_per_eV_per_atom": 0.28, "unenhanced_sommerfeld_coefficient_mJ_per_K2_per_mol_of_atoms": 0.66, "density_g_per_cm3": 3.25, "volume_Å3_per_atom": 19.41, "magnetic_order": "none", "dimensions_of_bonding": 3, "is_polar": false, "nearest_neighbours_Å": {"Mg–Mg": 2.86, "Mg–Pd": 2.86}, "neighbours": {"Mg1": "8 Mg (4 at 2.86 and 4 at 2.87 Å) and 4 Pd at 3.28 Å", "Mg2": "11 Mg at 2.86 to 3.35 Å and 2 Pd at 2.86 Å", "Mg3": "2 Pd at 2.86 Å and 11 Mg at 2.87 to 3.36 Å", "Pd": "12 Mg (8 at 2.86 and 4 at 3.28 Å)"}, "lowest_mixture_of_other_formulas": [{"formula": "Mg26Pd7", "space_group": "Fm-3", "share_of_atoms": 0.786, "formation_energy_eV_per_atom": -0.366, "structure_is_by_analogy": true}, {"formula": "Mg", "share_of_atoms": 0.214}], "energy_above_that_mixture_meV_per_atom": 56}, "notes_on_the_results": {"notes": ["The crystal's relaxation moved far from the starting structure.", "Another structure of this formula, one from Alexandria in space group P4/mmm, lies 17 meV per atom below the crystal. That structure has a formation energy of −0.249 eV per atom and 20.1 Å³ per atom, and is listed with 6 atoms in its primitive cell. On its own mesh of k-points, that structure's gap is zero in r²SCAN.", "No moments survive from a start with parallel spins."]}, "run_times": {"relaxation_and_ground_state": ["The learned potential PET-MAD, first guess at the structure, which DFT may not use (6 atoms): 11 s on 4 vCPUs (AMD EPYC).", "r²SCAN single point, 4 runs (6 atoms): from 8 s (288 k-points, light settings) to 15 s (864 k-points) on 4 vCPUs (Intel Xeon), summing to 50 s.", "r²SCAN relaxation, 2 runs (6 atoms): 9 s (320 k-points, 4 steps) and 45 s (324 k-points, 15 steps) on 4 vCPUs (Intel Xeon).", "r²SCAN relaxation, 2 runs (6 atoms): 9 s (420 k-points, 7 steps) and 9 s (864 k-points, 6 steps) on 16 vCPUs (Intel Xeon).", "r²SCAN single point with band energies (6 atoms, 420 k-points, bands at 302 k-points): 3 s on 16 vCPUs (AMD EPYC).", "Together these used 13 vCPU-minutes."]}}